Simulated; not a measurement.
{"series": "Core levels after adsorption of aniline on bare HfO₂", "what_changes": "its form and face", "about": "These values are gathered from the members' own records, and the series may have further members that aren't given here. A pair of members is compared in the methods that have both. The methods disagree on it if two put it in opposite orders, each by more than any stated margin, and it's otherwise too close to tell if one is within that margin. Signs are counted likewise. A percentage is null where the mean size is within the margin. Agreement between methods doesn't show that they're right.", "quantities": [{"quantity": "N 1s binding energy from the clean face's vacuum level, in eV", "methods_and_checks": ["Plane-wave PAW DFT in VASP 6.6.1, as the difference of total energies with and without a core hole, corrected on a surface for the hole's periodic images. Each functional takes the same structure, which r²SCAN+rVV10 in our DFT code relaxed, mostly from a learned potential's proposal. Each element's binding energies are tied to one measured line, so the functionals' agreement on their size shows little, and it's their changes between members that test them. The runs have a frozen core, and on our test molecules r²SCAN's 2p shifts of Al, Si, P and S were on average 6 to 7% larger than all-electron PySCF's, by up to 0.6 eV, and some metals' were off by as large a share or more. A small shift whose initial- and final-state parts nearly cancel can be off by a larger one. A member with unlike atoms of an element gives the sort that its note names. Unless the quantity names an element, that atom can be of another element from one member to the next, as the one that binds comes first. Outside metals each face has its own zero, its vacuum level, so a change of binding energy between faces includes that of their potentials, and spectra wouldn't show it as it stands. Members can differ in their site and coverage, and their own records have the known errors."], "members": [{"member": "bare monoclinic HfO₂(-111)", "note": "1s of N in aniline, bonded to 2 H and C, and to Hf of the surface; its sort is unchecked against measurements", "r²SCAN": 405.42, "HSE06": 405.47, "PBEsol": 405.4}, {"member": "bare monoclinic HfO₂(001)", "note": "1s of N in aniline, bonded to 2 H and C, and to Hf of the surface; its sort is unchecked against measurements", "r²SCAN": 405.77, "HSE06": 405.83, "PBEsol": 405.73}], "agreement": {"margin": 0.1, "all methods": {"on_each_member's_sign": {"agree": 2, "disagree": 0}, "on_each_pair's_order": {"agree": 1, "disagree": 0}}, "HSE06 against r²SCAN": {"on_each_member's_sign": {"agree": 2, "disagree": 0}, "on_each_pair's_order": {"agree": 1, "disagree": 0}, "mean_difference": 0.055, "mean_absolute_difference_as_percent_of_the_mean_size": 0.0, "mean_absolute_difference_in_changes_between_members_as_percent_of_their_mean_size": 2.9}, "PBEsol against r²SCAN": {"on_each_member's_sign": {"agree": 2, "disagree": 0}, "on_each_pair's_order": {"agree": 1, "disagree": 0}, "mean_difference": -0.03, "mean_absolute_difference_as_percent_of_the_mean_size": 0.0, "mean_absolute_difference_in_changes_between_members_as_percent_of_their_mean_size": 5.7}}}, {"quantity": "shift from free aniline's N bonded to 2 H and C, in eV", "methods_and_checks": ["Plane-wave PAW DFT in VASP 6.6.1, as the difference of total energies with and without a core hole, corrected on a surface for the hole's periodic images. Each functional takes the same structure, which r²SCAN+rVV10 in our DFT code relaxed, mostly from a learned potential's proposal. Each element's binding energies are tied to one measured line, so the functionals' agreement on their size shows little, and it's their changes between members that test them. The runs have a frozen core, and on our test molecules r²SCAN's 2p shifts of Al, Si, P and S were on average 6 to 7% larger than all-electron PySCF's, by up to 0.6 eV, and some metals' were off by as large a share or more. A small shift whose initial- and final-state parts nearly cancel can be off by a larger one. A member with unlike atoms of an element gives the sort that its note names. Unless the quantity names an element, that atom can be of another element from one member to the next, as the one that binds comes first. Outside metals each face has its own zero, its vacuum level, so a change of binding energy between faces includes that of their potentials, and spectra wouldn't show it as it stands. Members can differ in their site and coverage, and their own records have the known errors."], "members": [{"member": "bare monoclinic HfO₂(-111)", "note": "1s of N in aniline, bonded to 2 H and C, and to Hf of the surface; counted from free aniline's N bonded to 2 H and C; its sort is unchecked against measurements", "r²SCAN": 0.14, "HSE06": 0.19, "PBEsol": 0.09}, {"member": "bare monoclinic HfO₂(001)", "note": "1s of N in aniline, bonded to 2 H and C, and to Hf of the surface; counted from free aniline's N bonded to 2 H and C; its sort is unchecked against measurements", "r²SCAN": 0.49, "HSE06": 0.55, "PBEsol": 0.42}], "agreement": {"margin": 0.1, "all methods": {"on_each_member's_sign": {"agree": 1, "disagree": 0, "too_close_to_tell": 1}, "on_each_pair's_order": {"agree": 1, "disagree": 0}}, "HSE06 against r²SCAN": {"on_each_member's_sign": {"agree": 2, "disagree": 0}, "on_each_pair's_order": {"agree": 1, "disagree": 0}, "mean_difference": 0.055, "mean_absolute_difference_as_percent_of_the_mean_size": 17.5, "mean_absolute_difference_in_changes_between_members_as_percent_of_their_mean_size": 2.9}, "PBEsol against r²SCAN": {"on_each_member's_sign": {"agree": 1, "disagree": 0, "too_close_to_tell": 1}, "on_each_pair's_order": {"agree": 1, "disagree": 0}, "mean_difference": -0.06, "mean_absolute_difference_as_percent_of_the_mean_size": 19.0, "mean_absolute_difference_in_changes_between_members_as_percent_of_their_mean_size": 5.7}}}, {"quantity": "C 1s binding energy from the clean face's vacuum level, in eV", "methods_and_checks": ["Plane-wave PAW DFT in VASP 6.6.1, as the difference of total energies with and without a core hole, corrected on a surface for the hole's periodic images. Each functional takes the same structure, which r²SCAN+rVV10 in our DFT code relaxed, mostly from a learned potential's proposal. Each element's binding energies are tied to one measured line, so the functionals' agreement on their size shows little, and it's their changes between members that test them. The runs have a frozen core, and on our test molecules r²SCAN's 2p shifts of Al, Si, P and S were on average 6 to 7% larger than all-electron PySCF's, by up to 0.6 eV, and some metals' were off by as large a share or more. A small shift whose initial- and final-state parts nearly cancel can be off by a larger one. A member with unlike atoms of an element gives the sort that its note names. Unless the quantity names an element, that atom can be of another element from one member to the next, as the one that binds comes first. Outside metals each face has its own zero, its vacuum level, so a change of binding energy between faces includes that of their potentials, and spectra wouldn't show it as it stands. Members can differ in their site and coverage, and their own records have the known errors."], "members": [{"member": "bare monoclinic HfO₂(-111)", "note": "1s of C in aniline, bonded to 2 C and N; its sort is unchecked against measurements", "r²SCAN": 291.3, "HSE06": 291.37, "PBEsol": 291.31}, {"member": "bare monoclinic HfO₂(001)", "note": "1s of C in aniline, bonded to 2 C and N; its sort is unchecked against measurements", "r²SCAN": 291.5, "HSE06": 291.58, "PBEsol": 291.52}], "agreement": {"margin": 0.1, "all methods": {"on_each_member's_sign": {"agree": 2, "disagree": 0}, "on_each_pair's_order": {"agree": 1, "disagree": 0}}, "HSE06 against r²SCAN": {"on_each_member's_sign": {"agree": 2, "disagree": 0}, "on_each_pair's_order": {"agree": 1, "disagree": 0}, "mean_difference": 0.075, "mean_absolute_difference_as_percent_of_the_mean_size": 0.0, "mean_absolute_difference_in_changes_between_members_as_percent_of_their_mean_size": 5.0}, "PBEsol against r²SCAN": {"on_each_member's_sign": {"agree": 2, "disagree": 0}, "on_each_pair's_order": {"agree": 1, "disagree": 0}, "mean_difference": 0.015, "mean_absolute_difference_as_percent_of_the_mean_size": 0.0, "mean_absolute_difference_in_changes_between_members_as_percent_of_their_mean_size": 5.0}}}, {"quantity": "shift from free aniline's C bonded to N and 2 C, in eV", "methods_and_checks": ["Plane-wave PAW DFT in VASP 6.6.1, as the difference of total energies with and without a core hole, corrected on a surface for the hole's periodic images. Each functional takes the same structure, which r²SCAN+rVV10 in our DFT code relaxed, mostly from a learned potential's proposal. Each element's binding energies are tied to one measured line, so the functionals' agreement on their size shows little, and it's their changes between members that test them. The runs have a frozen core, and on our test molecules r²SCAN's 2p shifts of Al, Si, P and S were on average 6 to 7% larger than all-electron PySCF's, by up to 0.6 eV, and some metals' were off by as large a share or more. A small shift whose initial- and final-state parts nearly cancel can be off by a larger one. A member with unlike atoms of an element gives the sort that its note names. Unless the quantity names an element, that atom can be of another element from one member to the next, as the one that binds comes first. Outside metals each face has its own zero, its vacuum level, so a change of binding energy between faces includes that of their potentials, and spectra wouldn't show it as it stands. Members can differ in their site and coverage, and their own records have the known errors."], "members": [{"member": "bare monoclinic HfO₂(-111)", "note": "1s of C in aniline, bonded to 2 C and N; counted from free aniline's C bonded to N and 2 C; its sort is unchecked against measurements", "r²SCAN": -0.04, "HSE06": -0.04, "PBEsol": -0.09}, {"member": "bare monoclinic HfO₂(001)", "note": "1s of C in aniline, bonded to 2 C and N; counted from free aniline's C bonded to N and 2 C; its sort is unchecked against measurements", "r²SCAN": 0.17, "HSE06": 0.17, "PBEsol": 0.12}], "agreement": {"margin": 0.1, "all methods": {"on_each_member's_sign": {"agree": 1, "disagree": 0, "too_close_to_tell": 1}, "on_each_pair's_order": {"agree": 1, "disagree": 0}}, "HSE06 against r²SCAN": {"on_each_member's_sign": {"agree": 1, "disagree": 0, "too_close_to_tell": 1}, "on_each_pair's_order": {"agree": 1, "disagree": 0}, "mean_difference": 0.0, "mean_absolute_difference_as_percent_of_the_mean_size": 0.0, "mean_absolute_difference_in_changes_between_members_as_percent_of_their_mean_size": 0.0}, "PBEsol against r²SCAN": {"on_each_member's_sign": {"agree": 1, "disagree": 0, "too_close_to_tell": 1}, "on_each_pair's_order": {"agree": 1, "disagree": 0}, "mean_difference": -0.05, "mean_absolute_difference_as_percent_of_the_mean_size": 47.6, "mean_absolute_difference_in_changes_between_members_as_percent_of_their_mean_size": 0.0}}}, {"quantity": "shift from free aniline's C bonded to H and 2 C, in eV", "methods_and_checks": ["Plane-wave PAW DFT in VASP 6.6.1, as the difference of total energies with and without a core hole, corrected on a surface for the hole's periodic images. Each functional takes the same structure, which r²SCAN+rVV10 in our DFT code relaxed, mostly from a learned potential's proposal. Each element's binding energies are tied to one measured line, so the functionals' agreement on their size shows little, and it's their changes between members that test them. The runs have a frozen core, and on our test molecules r²SCAN's 2p shifts of Al, Si, P and S were on average 6 to 7% larger than all-electron PySCF's, by up to 0.6 eV, and some metals' were off by as large a share or more. A small shift whose initial- and final-state parts nearly cancel can be off by a larger one. A member with unlike atoms of an element gives the sort that its note names. Unless the quantity names an element, that atom can be of another element from one member to the next, as the one that binds comes first. Outside metals each face has its own zero, its vacuum level, so a change of binding energy between faces includes that of their potentials, and spectra wouldn't show it as it stands. Members can differ in their site and coverage, and their own records have the known errors."], "members": [{"member": "bare monoclinic HfO₂(-111)", "note": "1s of C in aniline, bonded to H and 2 C; counted from free aniline's C bonded to H and 2 C (the one at 289.86 eV in r²SCAN, 1.39 and 1.40 Å from its heavy neighbours); its sort is unchecked against measurements. Of its like atoms that share a line, only the one with the hole gives the shift. They differ in the gas, so a step to another member can include a change of atom.", "r²SCAN": 0.13, "HSE06": 0.15, "PBEsol": 0.07}, {"member": "bare monoclinic HfO₂(001)", "note": "1s of C in aniline, bonded to H and 2 C; counted from free aniline's C bonded to H and 2 C (the one at 290.07 eV in r²SCAN, 1.39 and 1.39 Å from its heavy neighbours); its sort is unchecked against measurements. Of its like atoms that share a line, only the one with the hole gives the shift. They differ in the gas, so a step to another member can include a change of atom.", "r²SCAN": 0.24, "HSE06": 0.24, "PBEsol": 0.19}], "agreement": {"margin": 0.1, "all methods": {"on_each_member's_sign": {"agree": 1, "disagree": 0, "too_close_to_tell": 1}, "on_each_pair's_order": {"agree": 0, "disagree": 0, "too_close_to_tell": 1}}, "HSE06 against r²SCAN": {"on_each_member's_sign": {"agree": 2, "disagree": 0}, "on_each_pair's_order": {"agree": 0, "disagree": 0, "too_close_to_tell": 1}, "mean_difference": 0.01, "mean_absolute_difference_as_percent_of_the_mean_size": 5.4, "mean_absolute_difference_in_changes_between_members_as_percent_of_their_mean_size": 18.2}, "PBEsol against r²SCAN": {"on_each_member's_sign": {"agree": 1, "disagree": 0, "too_close_to_tell": 1}, "on_each_pair's_order": {"agree": 1, "disagree": 0}, "mean_difference": -0.055, "mean_absolute_difference_as_percent_of_the_mean_size": 29.7, "mean_absolute_difference_in_changes_between_members_as_percent_of_their_mean_size": 9.1}}}, {"quantity": "shift from the substrate's own line, of a surface atom that the species has changed, in eV", "methods_and_checks": ["Plane-wave PAW DFT in VASP 6.6.1, as the difference of total energies with and without a core hole, corrected on a surface for the hole's periodic images. Each functional takes the same structure, which r²SCAN+rVV10 in our DFT code relaxed, mostly from a learned potential's proposal. Each element's binding energies are tied to one measured line, so the functionals' agreement on their size shows little, and it's their changes between members that test them. The runs have a frozen core, and on our test molecules r²SCAN's 2p shifts of Al, Si, P and S were on average 6 to 7% larger than all-electron PySCF's, by up to 0.6 eV, and some metals' were off by as large a share or more. A small shift whose initial- and final-state parts nearly cancel can be off by a larger one. A member with unlike atoms of an element gives the sort that its note names. Unless the quantity names an element, that atom can be of another element from one member to the next, as the one that binds comes first. Outside metals each face has its own zero, its vacuum level, so a change of binding energy between faces includes that of their potentials, and spectra wouldn't show it as it stands. Members can differ in their site and coverage, and their own records have the known errors."], "members": [{"member": "bare monoclinic HfO₂(-111)", "note": "4f7/2 of surface Hf bonded to 6 O, and to N of the species; its sort is unchecked against measurements", "r²SCAN": 0.16, "HSE06": 0.18, "PBEsol": 0.14}, {"member": "bare monoclinic HfO₂(001)", "note": "4f7/2 of surface Hf bonded to 5 O, and to N of the species; its sort is unchecked against measurements", "r²SCAN": -0.05, "HSE06": -0.03, "PBEsol": -0.04}], "agreement": {"margin": 0.1, "all methods": {"on_each_member's_sign": {"agree": 1, "disagree": 0, "too_close_to_tell": 1}, "on_each_pair's_order": {"agree": 1, "disagree": 0}}, "HSE06 against r²SCAN": {"on_each_member's_sign": {"agree": 1, "disagree": 0, "too_close_to_tell": 1}, "on_each_pair's_order": {"agree": 1, "disagree": 0}, "mean_difference": 0.02, "mean_absolute_difference_as_percent_of_the_mean_size": 19.0, "mean_absolute_difference_in_changes_between_members_as_percent_of_their_mean_size": 0.0}, "PBEsol against r²SCAN": {"on_each_member's_sign": {"agree": 1, "disagree": 0, "too_close_to_tell": 1}, "on_each_pair's_order": {"agree": 1, "disagree": 0}, "mean_difference": -0.005, "mean_absolute_difference_as_percent_of_the_mean_size": 14.3, "mean_absolute_difference_in_changes_between_members_as_percent_of_their_mean_size": 14.3}}}]}